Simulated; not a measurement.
{"formula": "Ca2Rh4PdSb3", "space_group": "P-4m2", "property": "optical response and colour of a metal", "method": {"name": "r²SCAN", "program": "dft", "known_error": "In our tests on 21 metals, its reflectance near 633 nm missed the measured one by 4 percentage points in the median, but by 19 to 28 in copper, TiN and AuAl₂, and in an earlier test by 38 in VN."}, "notes": ["The spectrum is that of independent particles, without local fields or spin–orbit coupling. The free electrons' damping isn't calculated, but taken as 0.1 eV. The transitions between bands are smeared by 0.1 eV, and their lifetimes, which would smooth peaks and dips, are left out.", "A reflectance is a flat surface's at normal incidence, and the colour is that of its mirror reflection in daylight. They and ε are means over polarisations. The film is free-standing and has that mean ε, and the sunlight is AM1.5G. The sphere is far smaller than the wavelength, and a value for a range is a mean over photon energy.", "The lowest plasmon is taken as the first energy at which ε₁ rises through zero with an ε₂ under 2, or under 5 if that zero is sharp. The strongest peak of energy loss can lie far higher. Over 8 eV ε₁ often grazes zero, so the plasmon can be many eV wide, and another zero could have counted. Its energy hasn't been tested against measurement."], "structure": {"cell": {"a": 4.263, "c": 11.142}, "sites": [["Ca", "2g", 0, 0.5, 0.2632], ["Rh", "1a", 0, 0, 0], ["Rh", "1b", 0.5, 0.5, 0], ["Rh", "2g", 0, 0.5, 0.6394], ["Pd", "1c", 0.5, 0.5, 0.5], ["Sb", "1d", 0, 0, 0.5], ["Sb", "2g", 0, 0.5, 0.8658]], "relaxed_in": "r²SCAN", "starting_structure": "a calculated one from the Alexandria database"}, "values": {"unscreened_plasma_energy_of_free_electrons_eV": 3.14, "least_unscreened_plasma_energy_over_polarisations_eV": 2.71, "polarisation_of_plasmon_and_onset": "across c", "lowest_plasmon_eV": 14.19, "interband_onset_eV": null, "reflectance_percent": {"450 nm": 49, "550 nm": 52, "633 nm": 55, "650 nm": 56}, "permittivity_at_633_nm": {"ε1": -4.2, "ε2": 15}, "interband_ε2": {"0.5 eV": 51, "0.75 eV": 36, "1 eV": 33, "1.25 eV": 30, "1.5 eV": 23, "2 eV": 14, "3 eV": 9.3, "5 eV": 6.1}, "plasmonic_quality_−ε1/ε2_at_633_nm": 0.29, "colour_CIELAB": {"L*": 77, "a*": 0, "b*": 4, "C*": 4}, "sunlight_absorbed_by_an_opaque_piece_percent": 42, "daylight_through_a_10_nm_film_percent": 32, "width_of_hyperbolic_range_eV": 0.0, "absorption_of_a_small_sphere_in_water_um2_per_um3": {"400 to 700 nm": 22, "700 to 1350 nm": 6.1}, "mean_interband_ε2_from_800_to_2500_nm": 33}, "ground_state": {"method": "r²SCAN", "program": "dft", "energy_above_hull_meV_per_atom": 54, "magnetic_order": "none"}, "notes_on_the_results": {"notes": ["The free electrons' plasma energy is 3.14 eV (3.3 across c and 2.7 along c). The plasmon is given for light polarised across c, where the crystal conducts best. That polarisation's ε₁ first rises through zero at 2.54 eV, but with an ε₂ of 11 that is too damped to count as a plasmon. The lowest zero that is sharp, or has little loss, is the plasmon at 14.19 eV.", "For light polarised across c, the ε₂ of the transitions between bands is already over 1 at 0.3 eV, the lowest energy that is looked at, so no onset is given. A clear window, in which it stays under 1 just above the plasmon, is looked for only where the plasmon lies under 5 eV.", "At 633 nm, by axis, ε is −1.5 + 14i across c and −9.6 + 16i along c. Depending on the polarisation, it reflects 50% across c and 64% along c, a contrast of 14 points.", "The absorption of a small sphere of it in water has no strong, clear peak between 0.5 and 5 eV, but rises to 58 μm² per μm³ by 5 eV. The sphere's plasmon needs ε₁ near −3.5 and a small ε₂.", "From 5.03 eV to 6.23 eV, ε₁ is negative for one polarisation and positive for another, and that is the widest of several such stretches. But to count as hyperbolic it has to be larger in size than ε₂ in both, and no such range is 0.05 eV wide. Within that stretch it comes nearest at 5.68 eV, where ε is 1.6 + 5.8i across c and −1.5 + 5.7i along c."]}, "run_times": {"this_property": ["r²SCAN single point with independent-particle optics (10 atoms, 294 k-points, 147-point k-mesh for the optics, 173 bands, k·p interpolation between the k-points): 1.7 min on 4 vCPUs (AMD EPYC)."]}}